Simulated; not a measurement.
{"formula": "ScTaNbO6", "space_group": "P4_2nm", "property": "dielectric response", "method": {"name": "r²SCAN finite displacements for the vibrations and the Born charges, by forces and Berry phases, and HSE06 perturbation theory for the electronic permittivity, at 0 K, in its magnetic order and averaged over that order's domains", "program": "dft", "known_error": "In our tests of this method on magnetic insulators in which HSE06 gave a value, most of them with a U, the electronic permittivity was typically 5% from the measured one (12 crystals, whose mean errors reached 10%), and the static one typically 7% (15, many measured at room temperature, whose mean errors reached 21%), but no tested crystal had a moment on a 4d or 5d metal."}, "notes": ["Perturbation theory here doesn't take r²SCAN with spin, so the electronic permittivity is HSE06's, on the same structure.", "The indices and the reflectance, at normal incidence, hold well below the gap and above the vibrations, and the polarisability is by Clausius and Mossotti's relation. A single permittivity is a mean over directions, and the single index and the reflectance follow from the mean electronic permittivity. The principal indices are listed lowest first, and the birefringence is their spread.", "Tensors have x along a and y in the plane of a and b, and a Born tensor is that of the atom at its site's listed position, with a row for each direction of the field. An element's sites are numbered in the structure's order.", "The listed frequencies are harmonic, at Γ and transverse, with each degenerate set given once. Stability away from Γ wasn't calculated.", "The static permittivity is for a cell that keeps its shape, so it leaves out any part from a piezoelectric strain.", "The values leave out spin–orbit coupling.", "The remaining notes are on the crystal's structure and ground state.", "r²SCAN can choose the wrong magnetic order, or give one to a crystal that really has none."], "caution": "Some of these results are doubtful; see the notes after them.", "values": {"static_permittivity": 55.6, "electronic_permittivity": 5.0, "ionic_permittivity": 50.6, "refractive_index": 2.24, "principal_refractive_indices": [2.196, 2.196, 2.317], "birefringence": 0.121, "reflectance_below_the_gap": 0.146, "electronic_polarisability_Å3_per_formula_unit": 14.6, "static_permittivity_tensor": [[66.7, 0, 0], [0, 66.7, 0], [0, 0, 33.4]], "electronic_permittivity_tensor": [[4.82, 0, 0], [0, 4.82, 0], [0, 0, 5.37]], "born_charges_e": [{"site": "Sc", "mean": 4.63, "tensor": [[4.43, -0.5, 0], [-0.5, 4.43, 0], [0, 0, 5.04]]}, {"site": "Ta", "mean": 7.56, "tensor": [[7.21, -0.85, 0], [-0.85, 7.21, 0], [0, 0, 8.27]]}, {"site": "Nb", "mean": 5.3, "tensor": [[5.95, -1.37, 0], [-1.37, 5.95, 0], [0, 0, 4.01]]}, {"site": "O1", "mean": -2.81, "tensor": [[-2.53, -1.12, -0.16], [-1.12, -2.53, -0.16], [0.58, 0.58, -3.37]]}, {"site": "O2", "mean": -3.12, "tensor": [[-3.14, -1.86, 0.49], [-1.86, -3.14, 0.49], [0.41, 0.41, -3.08]]}, {"site": "O3", "mean": -2.82, "tensor": [[-3.13, -1.83, -0.09], [-1.83, -3.13, -0.09], [-0.81, -0.81, -2.22]]}], "infrared_active_frequencies_cm-1": [59, 125, 176, 211, 225, 237, 259, 284, 290, 304, 322, 376, 404, 421, 447, 454, 500, 538, 589, 592, 684, 775], "permittivity_that_each_adds": [10.6, 6.6, 18.6, 0.44, 2.93, 0.48, 0.02, 5.77, 0.39, 0.42, 0.72, 0.33, 0.07, 0.25, 0.08, 1.74, 0.09, 0.64, 0.42, 0.01, 0.0, 0.02], "other_optical_frequencies_cm-1": [115, 130, 185, 206, 219, 299, 305, 374, 405, 413, 482, 566, 625, 671, 818], "highest_polar_longitudinal_frequency_cm-1": 825}, "structure": {"cell": {"a": 4.76, "c": 9.443}, "sites": [["Sc", "2a", 0, 0, 0], ["Ta", "2a", 0, 0, 0.3395], ["Nb", "2a", 0, 0, 0.6691], ["O", "4c", 0.1932, 0.1932, 0.4943], ["O", "4c", 0.2013, 0.2013, 0.1772], ["O", "4c", 0.2061, 0.2061, 0.8321]], "relaxed_in": "r²SCAN", "starting_structure": "a calculated one from the Alexandria database"}, "ground_state": {"method": "r²SCAN", "program": "dft", "energy_above_hull_meV_per_atom": 59, "magnetic_order": "antiferromagnetic"}, "notes_on_the_results": {"notes": ["Of the 50.6 that the ions add to the mean permittivity, 18.6 comes from the vibration at 176 cm⁻¹ (kinetic energy 73% O and 17% Ta), 10.6 from that at 59 cm⁻¹ (68% Ta and 26% Nb) and 6.60 from that at 125 cm⁻¹ (44% Sc, 32% Nb, 13% O and 10% Ta). The polar vibrations' mean frequency, weighted by what each adds and taken over inverse squares, is 109 cm⁻¹.", "The lowest optical vibration's kinetic energy is 68% Ta and 26% Nb, and the highest one's 100% O.", "Where the gap without exact exchange is narrow or closed, as it is here, HSE06's electronic permittivity can be far off.", "For comparison, the crystal was relaxed again and calculated wholly in PBEsol, with a U of 3.5 eV on Nb. Its volume there is 0.4% smaller. Its gap on the k-mesh is then 1.58 eV. That gives a mean electronic permittivity of 5.68 and a static one of 42.0, with the lowest vibration at 69 cm⁻¹. That relaxation, and any run in PBEsol with phonons or Berry phases, count in this record's times, but not in its values.", "The remaining notes are on the crystal's structure and ground state.", "Without a U, the gap in r²SCAN of a compound with moments on an open d shell can be several times too narrow."]}, "run_times": {"this_property": ["r²SCAN finite-difference Γ-point phonons with their ground state (36 atoms, 90 k-points, spin-polarised): 1.8 h on 16 vCPUs (Intel Xeon).", "r²SCAN single point with Berry-phase polarisation, 55 runs (36 atoms, 128 k-points, spin-polarised): 60 s to 5.5 min each on 16 vCPUs, summing to 2.1 h.", "HSE06 single point (36 atoms, 24 k-points, spin-polarised): 3.5 min on 16 vCPUs (Intel Xeon).", "HSE06 DFPT permittivity and Born charges with their ground state (36 atoms, 24 k-points, further k-points of its own for the field's response, spin-polarised): 22 min on 32 vCPUs (Intel Xeon).", "PBEsol+U single point, 2 runs (36 atoms, 24 k-points, spin-polarised): 49 to 66 s each on 4 vCPUs (Intel Xeon).", "PBEsol+U single point (36 atoms, 90 k-points, spin-polarised): 86 s on 16 vCPUs (Intel Xeon).", "PBEsol+U search for the lowest filling of the orbitals (36 atoms, 12 k-points, spin-polarised, light settings): 5.8 min on 4 vCPUs (Intel Xeon).", "PBEsol+U relaxation (36 atoms, 24 k-points, spin-polarised, 7 steps): 38 s on 16 vCPUs (Intel Xeon).", "PBEsol+U single point with band energies, 3 runs (36 atoms, 90 k-points, spin-polarised): from 1.9 min (bands at 75 k-points) to 3.2 min (bands at 85 k-points) on 16 vCPUs (Intel Xeon), summing to 7.3 min.", "PBEsol+U DFPT Γ-point phonons, permittivity and Born charges with their ground state (36 atoms, 32 k-points, further k-points of its own for the field's response, spin-polarised): 5.4 min on 16 vCPUs (AMD EPYC).", "Together these used 80 vCPU-hours."]}}